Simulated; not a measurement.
{"formula": "PuSeS", "space_group": "P2_1/c", "property": "Bader charges", "method": {"name": "r²SCAN, with Bader's analysis of the density", "program": "our DFT code", "known_error": "In our tests on over 100 crystals, our DFT code's and VASP's mean charges of an element differed by 0.01 e in the median, and by about 0.3 e at most, in perchlorates, where our DFT code's match a calculation with all the electrons."}, "notes": ["A Bader charge is not an oxidation state: in a salt it's usually smaller, and in an alloy it also counts how the atoms share the space.", "Our own script averages the atoms' charges, and gives any maximum of the density on a bond between two like atoms of a non-metal or metalloid to those atoms.", "Electrons between the atoms, as in an electride, count as an atom's unless the density has a maximum there.", "The values leave out spin–orbit coupling.", "The remaining notes are on the crystal's structure and ground state.", "A partly filled 5f shell has several states in r²SCAN, and a calculation can end in one that is up to 0.1 eV per atom above the lowest, with another gap and another ranking of the magnetic orders.", "r²SCAN puts the filled 5f levels of plutonium too high and the empty ones too low, which can close a gap, and then makes its magnetic order unreliable.", "r²SCAN can give a metal moments that are too large, or that the real one lacks, and can choose the wrong order."], "caution": "The crystal's structure or ground state is in some doubt; see the notes after the results.", "values": {"mean_charges_e": {"Pu": 1.77, "Se": -0.53, "S": -1.24}, "mean_basin_volumes_Å3": {"Pu": 19.8, "Se": 22.5, "S": 25.1}}, "structure": {"cell": {"a": 8.234, "b": 4.051, "c": 8.093, "beta": 90.12}, "sites": [["Pu", "4e", 0.2106, 0.2319, 0.3731], ["Se", "4e", 0.4987, 0.7011, 0.3793], ["S", "4e", 0.1367, 0.743, 0.1249]], "relaxed_in": "r²SCAN", "starting_structure": "a calculated one from the Open Quantum Materials Database"}, "ground_state": {"method": "r²SCAN", "program": "our DFT code", "energy_above_hull_meV_per_atom": 4, "magnetic_order": "ferromagnetic"}, "notes_on_the_results": {"notes": ["The remaining notes are on the crystal's structure and ground state.", "The ground state's moments on plutonium are the spins alone, without the orbital moments that spin–orbit coupling brings. The real moments on plutonium, and their order, may be quite different, or they may vanish."]}, "run_times": {"this_property": ["Our DFT code, r²SCAN single point with Bader charges (12 atoms, 432 k-points, spin-polarised): 83 s on 16 vCPUs (AMD EPYC)."]}}